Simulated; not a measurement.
{"formula": "SrS3", "space_group": "Aea2", "property": "point defect", "of": {"defect": "Se on S's site", "site": ["S", "4a", 0, 0, 0.4635]}, "method": {"name": "r²SCAN+rVV10 supercell at one k-point, searched from several starting structures in PBEsol, corrected for its size, and set against HSE06's band edges", "program": "VASP 6.6.1, with our DFT code for the band edges and the permittivity, and pydefect 0.10.1 for the correction"}, "notes": ["Charges from +2 to −4 were calculated, in a supercell of 48 atoms whose images lie 10.6 Å apart. There, at one mean-value k-point, away from Γ, VASP relaxed 25 defect structures with PBEsol, and then, with r²SCAN+rVV10, the best at each charge that the defect held. A relaxation stops, often at its first step in the second functional, once it is predicted to gain under 4 meV more in the first or 8 meV in the second, and that gain is counted. One that runs out of steps may have up to 50 meV left. The size correction (after Kumagai and Oba) uses a static permittivity of 8.0 to 15.8 by axis. Of two sites it is on the one that is lowest at a charge of 0, by 0.10 eV in PBEsol. Its other charges were started only there, and on another site its levels may differ.", "An electron that might trap itself beside it wasn't sought. Only the nearest neighbours are listed, so longer bonds may be left out.", "The remaining notes are on the crystal's structure and ground state.", "A real form can lie above another if it is made at high pressure or temperature. DFT can also misrank two forms, as r²SCAN puts rutile above anatase, and hcp Co above bcc.", "The gap in r²SCAN+rVV10 is typically 20 to 30% too narrow, by our tests."], "caution": "Some of these results are doubtful; see the notes after them.", "structure": {"cell": {"a": 6.825, "b": 8.121, "c": 7.088}, "sites": [["Sr", "4a", 0, 0, 0], ["S", "4a", 0, 0, 0.4635], ["S", "8b", 0.1394, 0.1673, 0.6405]], "relaxed_in": "r²SCAN+rVV10", "starting_structure": "a calculated one from the Materials Project"}, "values": {"stable_charges": null, "transition_levels": null, "formation_energy_with_fermi_level_at_valence_band_top_eV": null, "formation_energy_with_fermi_level_in_mid_gap_eV": null}, "ground_state": {"method": "r²SCAN+rVV10", "program": "our DFT code", "energy_above_hull_meV_per_atom": 22, "magnetic_order": "none"}, "notes_on_the_results": {"notes": ["The band edges are HSE06's, by our DFT code, 2.0 eV apart. Aligned by the mean electrostatic potential, HSE06's valence-band top lies 0.41 eV below r²SCAN+rVV10's, and its conduction-band bottom 0.34 eV above r²SCAN+rVV10's, whose gap is 1.27 eV with the supercell's settings. Unless it is said below, a deep level stays put while those edges move, so its depth changes by that edge's shift.", "The defect's levels aren't settled, since at a charge of −3 and −4 the whole cell rearranged. Started from the same rearrangement, the perfect supercell gains nothing that matters in PBEsol, so the rearrangement is the defect's own, and reaches too far for this cell.", "The study goes on without counting those runs of the defect, so none of the numbers below is settled. That leaves no calculated state at a charge of −3 and −4, though one there may be stable. It may lie far lower, so any formation energy below may be far too high, and any charge beyond those that were calculated is a guess. As the Fermi level rises through the gap, the defect's charge goes from 0 to −2. (0/−2) lies 1.19 eV above the valence-band top and 0.83 eV below the conduction-band bottom. It takes more than one electron at once (negative U), and there the charge −1 lies 0.19 eV higher.", "At a charge of 0, it has 2 S at 2.23 Å, where S had 2 S at 2.08 Å. At a charge of −2, it has 1 S at 2.26 Å, where S had 2 S at 2.08 Å (of which 1 S is now 3.39 Å away), and lies 0.8 Å off the site, and one S atom has moved 1.0 Å away from the defect's site.", "Formation energy, not settled: 0.11 eV with the Fermi level in mid-gap (0.11 eV at the valence-band top and −1.56 eV at the conduction-band bottom), under the conditions of growth that favour the defect most, with chemical potentials, counted from the elements at 0 K, of 0.00 eV for Se and 0.00 eV for S, in equilibrium with elemental S and elemental Se. Where the energy is below zero, the defect would form until it had moved the Fermi level. These energies put the crystal 22 meV per atom above its competing phases of other formulas, which is within the functional's error, so it is taken as level with them, which narrows the chemical potentials' range or fixes them.", "At a charge of −1 the defect can capture an electron from the conduction-band bottom, which frees 1.03 eV. Its luminescence isn't settled, since its levels aren't, so these numbers are only for information. The atoms then move, by 8.1 amu^½ Å in mass-weighted distance, and give 0.91 eV to phonons, so the emission peaks at 0.12 eV. Of that relaxation, 0.24 eV is the correction for the cell's size, mostly for the ions' polarisation beyond it. The motion and its forces are only those within the cell. By the forces that set off that motion, the phonons' mean energy is 21 meV, and so the Huang–Rhys factor is 42. That makes the band 0.33 eV wide at half its height in the cold, and 0.52 eV at 300 K. The two states' parabolas cross 0.00 eV up, which is the classical barrier to capture without light. Any error in HSE06's gap passes into these energies. This capture is at the level (−1/−2), 0.99 eV above the valence-band top and 1.03 eV below the conduction-band bottom. That isn't among the levels above, since the state at a charge of −1 misses being stable by 0.19 eV where it comes nearest. In that state, with one unpaired electron and 83% of the atoms' spin on one Se and one S, it has 1 S at 2.22 Å, where S had 2 S at 2.08 Å (of which 1 S is now 2.85 Å away), and lies 0.3 Å off the site.", "At a charge of −2, −3 and −4 at least one starting structure didn't settle, or rearranged the whole cell, and is left out.", "These further numbers aren't settled. States at a charge of −3 and −4 aren't counted, since the whole cell rearranged. If they are counted, then by r²SCAN+rVV10's own states, at 0, −1, −2, −3 and −4, (0/−4) lies 0.85 eV below the conduction-band bottom, and the uncounted state at a charge of −3 misses being stable by 0.77 eV.", "The remaining notes are on the crystal's structure and ground state.", "Another structure of this formula, one built by analogy with a form of BaS₃, in space group P-42_1m, lies 10 meV per atom below the crystal."], "on_the_method": {"known_error": "This sort of defect wasn't checked systematically, but donors' levels deeper than 0.1 eV were 0.4 eV from measured ones on average, and anion vacancies' 0.6 eV; formation energies were 0.5 eV off for Schottky and Frenkel pairs, nearly all in halides, and a like calculation of neutral oxygen vacancies was 0.8 eV off."}}, "run_times": {"this_property": ["Our DFT code, r²SCAN single point, 2 runs (8 atoms): 5 s (60 k-points) and 8 s (192 k-points) on 4 vCPUs.", "Our DFT code, r²SCAN single point with band energies (8 atoms, 60 k-points, bands at 79 k-points): 7 s on 16 vCPUs (Intel Xeon).", "Our DFT code, r²SCAN single point with band energies (8 atoms, 60 k-points, bands at 15 k-points): 7 s on 4 vCPUs (AMD EPYC 9R45).", "Our DFT code, HSE06 single point with band energies (8 atoms, 108 k-points, bands at 2 k-points): 58 s on 16 vCPUs (AMD EPYC).", "Our DFT code, r²SCAN single point with band energies (8 atoms, 108 k-points, bands at 4 k-points): 9 s on 4 vCPUs (AMD EPYC).", "Our DFT code, r²SCAN DFPT Γ-point phonons, permittivity and Born charges with their ground state (8 atoms, 128 k-points, further k-points of its own for the field's response): 31 s on 16 vCPUs (AMD EPYC).", "Our DFT code, r²SCAN DFPT Γ-point phonons with their ground state (8 atoms, 500 k-points): 40 s on 16 vCPUs (AMD EPYC).", "pydefect, finite-size charge corrections, 26 runs: 2 to 4 s each on 4 vCPUs, summing to 66 s.", "Its runs, timed or not, include those on the perfect crystal, and any on an element, but not those behind its hull of competing phases."]}}